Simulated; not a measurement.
{"material": "amorphous Bi₂₅Ga₁₅Te₆₀ oxide", "family": "optical oxide films and glasses", "design": {"base": "Te", "second": "Ga", "second_percent": 15, "third": "Bi", "third_percent": 25, "fourth": null, "fourth_percent": 0}, "nominal_atomic_percent": {"Bi": 8.93, "Ga": 5.36, "O": 64.29, "Te": 21.43}, "method": "One cell of this glass, which learned potentials quenched from the melt and DFT then relaxed. One cell's values scatter about the glass's. Springs kept the hot anions from pairing. So fast a quench leaves more disorder than a real glass has, and the composition may really crystallise or unmix. VASP then calculated the cells in r²SCAN+rVV10 at one k-point, without spin. A cell counts as relaxed if no force is over 0.15 eV/Å. A learned potential proposes how the ions follow a strain or a field, and directions in which it slides are pinned. That can leave one cell's modulus a fifth too high. The moduli are Voigt's averages, an upper bound. Neighbours are counted within 1.32 times the cation's usual distance to its three nearest anions, and their means are over the cations. The mean bond length averages each kind of bond's median. The formation energy is from the elements' crystals and molecules, whose runs had their own cutoff and k-meshes, with no correction. The electrons' responses are plain r²SCAN's. ε∞ and the Born charges are from our DFT code, by perturbation theory on a 3×3×3 mesh, and the ions' part of κ from its r²SCAN+rVV10 forces at one k-point. For the charges and the ions' part, our DFT code first relaxed each cell's atoms and volume again, in r²SCAN+rVV10. ε∞, the other values and any relaxed structure shown are of the cells as VASP had relaxed them. The spectrum is VASP's, of independent electrons on a 2×2×2 mesh, with the empty bands raised by HSE06's shift. Tauc's line is fitted where α is 30,000 to 200,000 per cm, and no gap is given where it ends well below the cells' lowest transitions. The index is at 633 nm, from our DFT code's ε∞, with that spectrum's dispersion.", "check_against_measurements": {"summary": "Against measurements on dense films and bulk glasses of oxides and oxynitrides, this method's mean error, and its root-mean-square error in a change, were: density 1% low and 5% (45 cases); Young's modulus 18% low and 21% (29 cases); index 1% high and 3% (34 cases); dielectric constant κ 3% low and 37% (76 cases); Tauc gap 13% low and 23% (31 cases, and 1 with no value). Over amorphous materials of all sorts, they were 1% high and 2% for 50 bond lengths, and 1% high and 13% for 53 coordination numbers. No formation energy or thermal conductivity was compared. Those cases had ε∞, the Born charges and the forces from VASP, so the index and κ with our DFT code's haven't been compared with measurements.", "properties": {"density": {"bar": "met", "least_change_taken_as_resolved": "12%"}, "Young's modulus": {"bar": "missed, with an error in a change of 21% (23% among films), against a bar of 11% and 64% for predicting no change", "least_change_taken_as_resolved": "26%"}, "refractive index": {"bar": "missed, with an error in a change of 4.1% among films, against a bar of 3.5% and 19% for predicting no change", "least_change_taken_as_resolved": "7%"}, "dielectric constant κ": {"bar": "missed, with an error in a change of 37% (45% among films), against a bar of 15% and 90% for predicting no change", "least_change_taken_as_resolved": "57%"}, "Tauc gap": {"bar": "missed, with an error in a change of 23%, against a bar of 9% and 39% for predicting no change", "least_change_taken_as_resolved": "26%"}, "mean bond length": {"bar": "missed, with an error in a change of 2.7% among films, against a bar of 2% and 22% for predicting no change", "least_change_taken_as_resolved": "4%"}, "mean coordination number": {"bar": "missed, with an error in a change of 13% (15% among films), against a bar of 10% and 69% for predicting no change", "least_change_taken_as_resolved": "17%"}}}, "atoms_in_the_cell": {"Bi": 8, "Ga": 6, "O": 63, "Te": 21}, "density_g_per_cm3": 6.249, "youngs_modulus_gpa": null, "mean_coordination": 4.543, "mean_bond_length_angstrom": 2.072, "formation_energy_ev_per_atom": -1.289, "static_dielectric_constant": 20.019, "refractive_index": 2.189, "tauc_gap_ev": 3.747, "bulk_modulus_gpa": null, "shear_modulus_gpa": null, "electronic_dielectric_constant": 4.525, "hse06_gap_between_levels_at_gamma_ev": 3.798, "failures": [], "structure_from_the_learned_potential": {"cubic_cell_side_angstrom": 11.517, "positions_angstrom": {"Bi": [[3.482, 8.611, 4.024], [10.627, 10.347, 8.459], [8.566, 0.722, 2.021], [4.698, 0.786, 5.112], [10.665, 3.464, 4.373], [10.918, 1.995, 10.759], [9.41, 7.442, 5.226], [6.463, 7.583, 10.153]], "Ga": [[0.591, 1.088, 2.006], [4.363, 5.848, 2.841], [4.05, 3.028, 9.963], [3.684, 7.524, 0.138], [6.064, 4.833, 0.362], [0.888, 8.675, 11.131]], "O": [[0.593, 2.918, 1.357], [0.993, 1.363, 3.741], [6.223, 9.329, 8.674], [0.567, 0.494, 9.296], [10.595, 0.822, 1.007], [4.882, 9.085, 2.188], [3.031, 9.831, 8.856], [5.731, 3.349, 10.711], [6.718, 2.892, 6.366], [1.396, 3.008, 8.356], [5.104, 9.857, 4.781], [10.509, 4.725, 10.532], [4.967, 10.82, 7.242], [9.897, 7.314, 2.836], [2.832, 3.409, 11.3], [5.046, 5.218, 6.188], [8.138, 3.097, 8.914], [5.129, 6.705, 8.553], [4.144, 4.089, 8.438], [2.459, 9.111, 0.47], [9.834, 5.647, 7.226], [3.24, 6.863, 1.836], [9.571, 3.06, 6.481], [0.353, 4.323, 6.043], [4.392, 0.545, 2.891], [9.966, 0.35, 3.549], [9.205, 9.19, 10.025], [0.26, 1.027, 6.375], [9.227, 0.899, 9.95], [2.42, 10.165, 2.961], [9.131, 5.031, 4.283], [4.805, 4.397, 1.754], [7.411, 11.24, 3.754], [11.119, 9.59, 0.63], [7.424, 4.471, 1.868], [5.728, 2.638, 3.641], [0.489, 9.067, 9.396], [6.603, 1.007, 8.819], [10.092, 8.311, 7.347], [3.016, 2.639, 2.484], [0.893, 9.947, 7.02], [8.354, 10.171, 1.177], [3.228, 8.549, 6.305], [9.065, 2.982, 0.291], [3.403, 1.391, 9.452], [3.491, 2.712, 5.708], [0.595, 5.787, 8.601], [8.487, 2.607, 3.651], [11.475, 7.013, 11.41], [2.768, 11.489, 5.452], [5.052, 6.24, 11.235], [5.683, 6.913, 3.62], [9.723, 9.454, 4.544], [1.844, 0.347, 0.902], [7.541, 9.799, 6.171], [3.236, 5.184, 4.158], [0.014, 7.198, 4.969], [2.281, 7.119, 10.396], [7.736, 5.301, 10.964], [7.724, 7.022, 8.041], [4.783, 8.864, 10.716], [7.021, 7.519, 1.166], [0.238, 5.075, 3.019]], "Te": [[3.254, 10.692, 1.336], [1.984, 8.573, 7.756], [5.792, 9.181, 6.534], [4.864, 2.244, 2.043], [7.429, 4.152, 3.823], [7.503, 1.799, 10.273], [0.936, 5.663, 10.472], [8.825, 11.041, 4.979], [2.141, 4.008, 1.437], [5.754, 5.042, 7.98], [9.227, 4.855, 0.532], [8.061, 2.005, 7.235], [9.494, 7.007, 8.593], [4.807, 10.458, 9.302], [11.02, 4.112, 7.699], [3.201, 4.516, 5.949], [9.408, 8.81, 0.393], [0.935, 11.427, 5.022], [6.586, 8.417, 2.702], [0.2, 6.964, 3.078], [1.925, 1.215, 8.131]]}}, "structure_relaxed_by_dft": {"cubic_cell_side_angstrom": 11.536, "positions_angstrom": {"Bi": [[3.07, 9.346, 4.444], [10.641, 10.39, 8.406], [8.723, 0.723, 2.158], [5.358, 0.905, 5.227], [11.085, 3.757, 3.941], [11.432, 1.719, 10.961], [9.87, 7.322, 4.877], [6.405, 7.502, 10.277]], "Ga": [[0.856, 0.945, 2.207], [4.318, 6.009, 2.891], [4.095, 2.95, 10.059], [3.579, 7.496, 0.171], [6.002, 4.744, 0.439], [0.774, 8.636, 11.036]], "O": [[0.818, 2.899, 1.742], [0.575, 1.387, 4.0], [6.058, 9.185, 8.741], [0.741, 0.323, 9.358], [10.712, 0.882, 1.372], [4.282, 9.312, 2.176], [2.915, 9.769, 9.008], [5.709, 3.241, 10.893], [6.768, 2.422, 6.484], [1.408, 2.885, 8.547], [5.092, 9.99, 4.91], [10.417, 4.685, 10.429], [4.76, 10.731, 7.405], [10.176, 7.657, 2.699], [2.766, 3.374, 11.312], [5.2, 5.096, 6.253], [8.362, 2.865, 8.919], [5.116, 6.502, 8.697], [4.293, 3.899, 8.459], [2.279, 9.208, 0.448], [9.832, 5.737, 7.113], [3.064, 6.789, 1.811], [9.46, 3.192, 6.464], [0.334, 4.398, 5.938], [4.9, 0.46, 2.999], [9.682, 10.905, 3.444], [9.134, 9.2, 9.864], [0.168, 0.903, 6.671], [9.655, 0.766, 10.019], [2.014, 10.884, 2.652], [9.35, 5.256, 4.005], [4.807, 4.418, 1.912], [7.405, 0.23, 4.349], [11.03, 9.756, 0.319], [7.442, 4.452, 1.991], [5.985, 2.676, 3.78], [0.416, 8.947, 9.272], [7.148, 0.663, 8.772], [9.924, 8.459, 7.246], [3.265, 2.345, 2.375], [0.927, 9.787, 6.961], [8.316, 10.643, 0.634], [3.384, 8.521, 6.477], [9.063, 2.852, 0.234], [3.492, 1.279, 9.526], [3.645, 2.685, 5.667], [0.525, 5.847, 8.645], [8.934, 2.749, 3.568], [11.314, 7.012, 11.37], [2.537, 11.301, 5.291], [5.007, 6.211, 11.394], [5.524, 7.257, 3.552], [8.225, 8.817, 4.551], [1.659, 0.562, 0.497], [7.234, 10.407, 6.559], [3.343, 5.142, 4.219], [0.635, 7.796, 4.437], [2.146, 7.152, 10.488], [7.674, 5.267, 11.069], [7.661, 6.995, 8.077], [4.671, 8.794, 10.791], [6.736, 8.029, 1.134], [0.444, 5.483, 2.77]], "Te": [[3.056, 10.815, 1.081], [1.984, 8.491, 7.853], [5.755, 9.208, 6.64], [5.183, 2.125, 2.166], [7.709, 4.159, 3.859], [7.907, 1.521, 10.288], [0.796, 5.636, 10.481], [8.673, 10.579, 5.116], [2.442, 3.906, 1.545], [5.853, 4.927, 8.059], [9.248, 4.713, 0.437], [8.298, 1.761, 7.265], [9.451, 7.122, 8.492], [4.717, 10.374, 9.387], [10.881, 4.15, 7.516], [3.338, 4.461, 5.987], [9.272, 9.076, 0.237], [0.634, 11.407, 5.199], [6.106, 8.86, 2.646], [0.508, 7.358, 2.584], [2.032, 1.183, 8.2]]}}, "notes_on_the_results": {"why_null": "Values of youngs_modulus_gpa, bulk_modulus_gpa and shear_modulus_gpa that aren't known to be sound are left out."}, "run_times": ["r²SCAN response to a field in our DFT code, 8 runs (98 atoms): 33 to 41 s each on one H100.", "r²SCAN+rVV10 relaxation in our DFT code, 4 runs (98 atoms): 63 to 464 s each on 8 vCPUs (AMD EPYC, Intel Xeon).", "r²SCAN+rVV10 force constants in our DFT code, along moves proposed by the learned potential PET-MAD-S 1.6, 4 runs (98 atoms): 195 to 571 s each on 8 vCPUs (AMD EPYC, Intel Xeon)."]}